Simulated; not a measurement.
{"formula": "Cr3B4", "space_group": "Immm", "property": "relaxed structure and ground state", "method": {"name": "HSEsol", "program": "dft", "in_general": "The crystal is relaxed with density functional theory in a plane-wave PAW code, using HSEsol, a hybrid of PBEsol with a quarter of exact exchange at short range, with spin. DFT starts from a learned potential's guess (PET-MAD or PET-OMat) where that lies near the starting structure, and from the starting structure too where the guess goes far. A few collinear magnetic orders are tried wherever a moment survives, and the relaxation keeps the starting symmetry unless such an order lowers it. All this is at 0 K, for perfectly ordered crystals, without zero-point energy, spin–orbit coupling, a Hubbard U or long-range dispersion forces. Here r²SCAN relaxes each crystal first and searches its magnetic orders. HSEsol then relaxes it again on a coarser k-mesh, and its energy is corrected to the usual mesh by the change that r²SCAN shows between the two. In HSE06, where we tested it, that leaves an error of about 2 meV per atom in an insulator, and up to 20 in a metal. Where both functionals give a crystal no moments and a gap of over 0.15 eV, and r²SCAN shows that the coarser mesh displaces its structure, that is corrected in the same way.", "caveats": ["In a magnetic alloy or element, HSEsol has several states of the d orbitals, and one of lower symmetry may lie below this one. In our tests in HSE06 one did in four of eight such metals, by 0.04 to 0.21 eV per atom.", "HSEsol keeps HSE06's screening length, which HSE06's authors chose partly by its agreement with 13 solids' measured band gaps."]}, "notes": ["HSEsol began from r²SCAN's result, and ran on a coarser k-mesh. Its energy is corrected to the usual mesh by the change that r²SCAN shows between the two, which in a metal leaves it uncertain by 5 to 20 meV per atom."], "structure": {"cell": {"a": 2.906, "b": 3.091, "c": 12.85}, "sites": [["Cr", "2a", 0, 0, 0], ["Cr", "4j", 0.5, 0, 0.1855], ["B", "4i", 0, 0, 0.434], ["B", "4j", 0.5, 0, 0.3604]], "relaxed_in": "HSEsol", "starting_structure": "a measured one from the Crystallography Open Database", "before_relaxation": {"space_group": "Immm", "cell": {"a": 2.952, "b": 2.986, "c": 13.02}, "sites": [["Cr", "2a", 0, 0, 0], ["Cr", "4j", 0.5, 0, 0.1861], ["B", "4i", 0, 0, 0.4351], ["B", "4j", 0.5, 0, 0.3607]]}}, "values": {"volume_Å3_per_atom": 8.24, "density_g_per_cm3": 5.73, "formation_energy_eV_per_atom": -0.269, "band_gap_eV": 0.0, "magnetic_order": "antiferromagnetic", "net_spin_moment_μB_per_formula_unit": 0.0, "largest_atomic_spin_moment_μB": 2.18}, "measured": ["Measured at an unlisted temperature: a = 2.952 Å, b = 2.986 Å and c = 13.020 Å (Acta Chemica Scandinavica, 1961; COD 1511725). The relaxed volume is 0.6% larger. In the measured cell, the relaxed fractional coordinates put every atom within 0.02 Å of its measured place."], "notes_on_the_results": {"notes": ["Relaxed Cr₃B₄: space group Immm, 7 atoms in the primitive cell, 8.24 Å³ per atom, 5.73 g/cm³", "Neighbours: Cr1 has 12 B (8 at 2.28 and 4 at 2.37 Å) and 6 Cr (4 at 2.79 and 2 at 2.91 Å). Cr2 has 7 B (2 at 2.18, 4 at 2.20 and 1 at 2.25 Å) and 8 Cr (4 at 2.69, 2 at 2.79 and 2 at 2.91 Å). B1 has 3 B (1 at 1.70 and 2 at 1.73 Å) and 6 Cr (2 at 2.18 and 4 at 2.28 Å). B2 has 2 B at 1.73 Å (114° apart) and 7 Cr (4 at 2.20, 1 at 2.25 and 2 at 2.37 Å).", "Formation energy: −0.269 eV per atom, from antiferromagnetic bcc Cr (space group Im-3m) and α-rhombohedral B (space group R-3m).", "Magnetism: antiferromagnetic, with no net moment. Spins are opposed in half of the Cr2–Cr2 pairs at 2.69 Å and in half of the Cr1–Cr2 pairs at 2.79 Å. The moments within atomic spheres, whose radii are about 0.4 of each atom's shortest bond and so grow with it, are Cr1 ±1.64, Cr2 ±2.18, B1 ±0.05, B2 ±0.06 μB. This order is the lowest that a search in r²SCAN found from 24 collinear starts. In r²SCAN itself, the best order with opposed spins lies 28 meV per Cr below parallel spins.", "A second start, with a U on the open shells, didn't converge in at least one of the states that were compared. So a lower state may have been missed, which can lie 0.2 eV per atom below this one. In a magnetic alloy or element, HSEsol has several states of the d orbitals, and one of lower symmetry may lie below this one. In our tests in HSE06 one did in four of eight such metals, by 0.04 to 0.21 eV per atom.", "This order strains the crystal by up to 0.7% and shifts atoms by up to 0.02 Å, which is averaged out in the structure above.", "r²SCAN had relaxed the crystal to 8.20 Å³ per atom.", "Band gap (HSEsol): none, so it is a metal."]}, "run_times": {"this_calculation": ["r²SCAN single point, 18 runs: from 5 s (7 atoms, 576 k-points, light settings) to 28 s (7 atoms, 512 k-points, spin-polarised, light settings) on 4 vCPUs, summing to 2.9 min.", "r²SCAN single point, 11 runs (spin-polarised): from 4 s (14 atoms, 288 k-points, light settings) to 28 s (14 atoms, 756 k-points) on 16 vCPUs, summing to 99 s.", "r²SCAN single point (14 atoms, 756 k-points, spin-polarised): 3 s on one H100 GPU.", "r²SCAN relaxation, 4 runs (spin-polarised): from 6 s (7 atoms, 675 k-points, 7 steps) to 12 s (14 atoms, 288 k-points, 9 steps) on 16 vCPUs (AMD EPYC), summing to 33 s.", "r²SCAN relaxation, 2 runs (14 atoms, 405 k-points, spin-polarised): 4 s (7 steps) and 6 s (14 steps) on one H100 GPU.", "r²SCAN relaxation (7 atoms, 675 k-points, 7 steps): 15 s on 4 vCPUs (Intel Xeon).", "r²SCAN single point, 4 runs (spin-polarised, light settings): from 18 s to 99 s (both of those: 7 atoms, 576 k-points) on 4 vCPUs, summing to 3.9 min.", "r²SCAN single point, 2 runs (14 atoms, 288 k-points, spin-polarised, light settings): 10 to 54 s each on 16 vCPUs.", "r²SCAN relaxation (7 atoms, 576 k-points, spin-polarised, 11 steps): 7.1 min on 4 vCPUs (Intel Xeon 6975P-C).", "HSEsol single point, 5 runs (spin-polarised): from 2.0 min to 10 min (both of those: 14 atoms, 100 k-points) on 16 vCPUs, summing to 21 min.", "HSEsol single point, with its SCF unconverged, 2 runs (7 atoms, 200 k-points, spin-polarised): 13 to 22 s each on 16 vCPUs (AMD EPYC).", "HSEsol relaxation, 2 runs (spin-polarised, 6 steps): 6.0 min (7 atoms, 200 k-points) and 22 min (14 atoms, 100 k-points) on 16 vCPUs.", "Together these used 15 vCPU-hours and 14 s of an H100."]}}